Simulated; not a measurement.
{"formula": "Sr2Mg3Zn6", "space_group": "Cmmm", "property": "plasma frequency and Fermi velocity", "method": {"name": "r²SCAN", "program": "The DFT code and BoltzTraP2 26.3.1", "known_error": "In our tests on 28 metals, its plasma frequencies missed the measured ones by 13% in the median and were mostly too high, most of all in the magnets Fe and FeSn, at 1.7 and 2.6 times the measured."}, "notes": ["BoltzTraP2 interpolated the bands from 6736 irreducible k-points. The sums over the Fermi surface are at 300 K, without spin–orbit coupling. The plasma frequency is Drude's, unscreened. All electrons are taken to have one mean free path λ, which isn't calculated. Correlations that make electrons heavier are left out."], "values": {"plasma_frequency_eV": 5.18, "rms_fermi_velocity_1e5_m_per_s": 7.36, "resistivity_times_mean_free_path_1e-16_ohm_m2": 14.5, "lowest_plasma_frequency_eV": 4.6, "highest_plasma_frequency_eV": 5.92, "resistivity_times_mean_free_path_along_best_axis_1e-16_ohm_m2": 10.8, "resistivity_times_mean_free_path_along_worst_axis_1e-16_ohm_m2": 19.5}, "structure": {"cell": {"a": 9.782, "b": 11.861, "c": 4.467}, "sites": [["Sr", "4i", 0, 0.2113, 0], ["Mg", "2c", 0.5, 0, 0.5], ["Mg", "4g", 0.2925, 0, 0], ["Zn", "4h", 0.1212, 0, 0.5], ["Zn", "8q", 0.2123, 0.3461, 0.5]], "relaxed_in": "r²SCAN", "starting_structure": "a calculated one from the Alexandria database"}, "ground_state": {"method": "r²SCAN", "program": "dft", "energy_above_hull_meV_per_atom": 75, "magnetic_order": "none"}, "notes_on_the_results": {"notes": ["The plasma frequency is 5.92 eV along c, 4.94 along b and 4.60 along a, with a root mean square of 5.18. On their own k-mesh, these sums have 0.45 states per eV and atom at the Fermi level.", "The resistivity times λ is 10.8 × 10⁻¹⁶ Ω m² along c, 15.7 along b and 19.5 along a, with a harmonic mean of 14.5."]}, "run_times": {"this_property": ["r²SCAN single point with band energies, 13 runs (11 atoms, 160 k-points): from 9 s (bands at 60 k-points) to 66 s (bands at 2,431 k-points) on 16 vCPUs, summing to 6.2 min.", "BoltzTraP2, band interpolation and Boltzmann transport, 5 runs (11 atoms, 7 bands): from 5 s (60 irreducible k-points) to 50 s (2,431 irreducible k-points) on 4 vCPUs, summing to 80 s.", "BoltzTraP2, band interpolation and Boltzmann transport (11 atoms, 7 bands, 6,736 irreducible k-points): 2.4 min on 32 vCPUs (Intel Xeon).", "Together these used 3.0 vCPU-hours."]}}